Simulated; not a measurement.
{"formula": "AgSb2TeS3", "space_group": "R-3m", "property": "band gap", "method": {"name": "HSE06, without phonons or spin–orbit coupling, but for the values that name the coupling", "program": "dft", "known_error": "In our tests HSE06 closed several narrow gaps, of up to 0.3 eV, and an optical one of 0.75 eV. A zero can also be false where the real crystal has a lower symmetry."}, "notes": ["The calculation keeps the crystal's symmetry, so it could miss a gap that needs orbitals or charges to order, or atoms to pair."], "structure": {"cell": {"a": 7.933, "c": 19.776}, "sites": [["Ag", "6c", 0, 0, 0.4146], ["Sb", "3a", 0, 0, 0], ["Sb", "9d", 0.5, 0, 0.5], ["Te", "6c", 0, 0, 0.2649], ["S", "18h", 0.155, 0.845, 0.0891]], "relaxed_in": "r²SCAN+rVV10", "starting_structure": "a calculated one from the Alexandria database"}, "values": {"band_gap_eV": 0.0, "band_gap_with_spin_orbit_eV": 0.0}, "ground_state": {"method": "r²SCAN+rVV10", "program": "dft", "energy_above_hull_meV_per_atom": 86, "band_gap_eV": 0.0, "band_gap_with_spin_orbit_eV": 0.0, "magnetic_order": "none"}, "notes_on_the_results": {"notes": ["When HSE06 is made self-consistent with spin–orbit coupling, there is still no gap."]}, "run_times": {"this_property": ["HSE06 single point with band energies (14 atoms, 50 k-points, bands at 6 k-points): 38 s on 16 vCPUs (AMD EPYC).", "HSE06 single point (14 atoms, 50 k-points): 19 s on 16 vCPUs (AMD EPYC).", "r²SCAN+SOC single point with band energies (14 atoms, 108 k-points, with a search for the band edges over many further k-points): 17 s on 16 vCPUs (AMD EPYC).", "HSE06+SOC single point with band energies (14 atoms, 50 k-points, bands at 3 k-points): 3.5 min on 32 vCPUs (AMD EPYC).", "r²SCAN single point (14 atoms, 3×3×3 k-mesh): 13 s on 4 vCPUs (AMD EPYC).", "r²SCAN single point (14 atoms, 320 k-points): 9 s on 16 vCPUs (AMD EPYC).", "r²SCAN single point with band energies (14 atoms, 5×5×5 k-mesh, bands at 90 k-points): 14 s on 16 vCPUs (AMD EPYC).", "Together these used 2.3 vCPU-hours."]}}